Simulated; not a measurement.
{"formula": "SrMg3Au2", "space_group": "P6/mmm", "property": "orbital make-up of the electronic states", "method": {"name": "r²SCAN, with Löwdin's projections of the states", "program": "our DFT code", "known_error": "In our tests on 61 crystals, our DFT code and VASP agreed within 0.05 eV on a centre and 1 point on a share nine times in ten, but another choice of orbitals often changes a share by 10 to 60% of itself, and typically moves a centre by 0.1 eV, or by 0.3 for an early metal's d and 0.7 for a metal's p."}, "notes": ["Our DFT code projects the states on free atoms' orbitals, made orthogonal by Löwdin's method, and our own script averages over energy, so counts and shares are approximate.", "A shell's centre is the mean energy of the middle 80% of its filled states, over all its element's atoms, and its marks are the means around their 10% and 90% points. Its count includes its share of the bonds, so a formally empty shell has one too.", "Energies are from the Fermi level, and states are counted down to −12 eV. A shell may have gaps between its marks, so its centre is a mean and needn't be a level. Weight in a distant band can pull a mark far out, and the centre too.", "Densities of states are of both spins, and are converged to about 5%, except beside narrow peaks and in dips. Those at the Fermi level are averaged over about 0.1 eV, so beside a steep edge they take in its tail.", "The empty d shell of Sr is projected on for the shares, and not for the counts.", "The d shell of Sr is wide enough to take in part of the neighbours' states, so its weight at the Fermi level can be too high.", "These states are calculated without spin–orbit coupling, which would split Au 5d."], "caution": "Some of these results are doubtful; see the notes after them.", "structure": {"cell": {"a": 10.429, "c": 4.427}, "sites": [["Sr", "1a", 0, 0, 0], ["Sr", "2d", "1/3", "2/3", 0.5], ["Mg", "3f", 0.5, 0, 0], ["Mg", "6k", 0.2956, 0, 0.5], ["Au", "6l", 0.1908, 0.3816, 0]], "relaxed_in": "r²SCAN", "starting_structure": "a calculated one from the Alexandria database"}, "values": {"filled_shells": {"Au 5d": {"electrons_per_atom": 9.8, "centre_eV": -4.94, "lower_mark_eV": -5.5, "upper_mark_eV": -4.4}}, "states_at_the_fermi_level_per_eV_per_atom": 0.44, "mean_states_per_eV_per_atom_in_ranges_from_the_fermi_level": {"−1.5 to 0 eV": 0.37, "−0.3 to 0 eV": 0.42, "0 to 0.3 eV": 0.46, "0 to 1.5 eV": 0.45}, "shares_at_the_fermi_level_percent": {"Sr 4d": 28, "Au 5d": 3, "the rest": 69}, "states_at_the_fermi_level_per_eV_per_atom_of_its_element": {"Sr 4d": 0.74, "Au 5d": 0.043}}, "ground_state": {"method": "r²SCAN", "program": "our DFT code", "energy_above_hull_meV_per_atom": 17, "magnetic_order": "none"}, "notes_on_the_results": {"notes": ["Within 1.5 eV of the Fermi level the density of states, per eV and atom and averaged over about 0.1 eV, is highest (0.50) at +0.90 eV. Within 1.5 eV of the Fermi level it is lowest (0.28) at −1.15 eV.", "The rest of the states lies in shells that aren't named, such as most elements' outer s, or in no orbital, as between the atoms. At the Fermi level it is so large that the named shells are a poor description. Most metals' empty p shells aren't projected on, so their neighbours' counts and shares take in part of that weight."]}, "run_times": {"this_property": ["Our DFT code, r²SCAN single point with density of states, 2 runs (18 atoms, 128 k-points, 960-point k-mesh for the density of states): 33 to 35 s each on 16 vCPUs (AMD EPYC).", "Of these, the runs added for the analysis of the shells (methods run: r²SCAN) used 9.3 vCPU-minutes.", "Of these, the runs added for the analysis of the Fermi level (methods run: r²SCAN) used 8.8 vCPU-minutes.", "A calculation may also rest on runs that weren't added for it."]}}